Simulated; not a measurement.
{"formula": "InSbS", "space_group": "Cm", "property": "electronic permittivity and Born charges", "method": {"name": "HSE06 perturbation theory, with the ions held, on the structure from r²SCAN+rVV10", "program": "dft", "known_error": "In our tests of HSE06 on 19 crystals without moments, the electronic permittivity was typically 2% from the measured one, and at worst 35% too low."}, "notes": ["Those differ slightly, which adds to the error of any difference between the runs, and can by itself fail a check.", "The indices and the reflectance, at normal incidence, hold well below the gap and above the vibrations, and the polarisability is by Clausius and Mossotti's relation. A single permittivity is a mean over directions, and the single index and the reflectance follow from the mean electronic permittivity. The principal indices are listed lowest first, and the birefringence is their spread.", "Tensors have x along a and y in the plane of a and b, and a Born tensor is that of the atom at its site's listed position, with a row for each direction of the field. An element's sites are numbered in the structure's order.", "The structure's stability wasn't tested in HSE06.", "The values leave out spin–orbit coupling.", "The remaining notes are on the crystal's structure and ground state.", "Without spin–orbit coupling, a narrow gap in r²SCAN+rVV10 of a compound of Sb, Te, Hg or Tl can be too wide as well as too narrow."], "caution": "Some of these results are doubtful; see the notes after them.", "values": {"electronic_permittivity": 9.9, "refractive_index": 3.15, "principal_refractive_indices": [2.877, 3.204, 3.338], "birefringence": 0.461, "reflectance_below_the_gap": 0.268, "electronic_polarisability_Å3_per_formula_unit": 14.9, "electronic_permittivity_tensor": [[11.1, 0, 0.43], [0, 10.3, 0], [0.43, 0, 8.35]], "born_charges_e": [{"site": "In1", "mean": 2.85, "tensor": [[3.57, 0, 0.28], [0, 2.97, 0], [0.11, 0, 2.01]]}, {"site": "In2", "mean": 2.9, "tensor": [[2.26, 0, 0.03], [0, 3.01, 0], [0.36, 0, 3.42]]}, {"site": "Sb1", "mean": -0.56, "tensor": [[-0.98, 0, 0.21], [0, 0.02, 0], [-0.33, 0, -0.72]]}, {"site": "Sb2", "mean": 0.64, "tensor": [[0.43, 0, 0.2], [0, 0.88, 0], [0.46, 0, 0.61]]}, {"site": "S1", "mean": -2.85, "tensor": [[-3.3, 0, -0.31], [0, -2.97, 0], [-0.21, 0, -2.28]]}, {"site": "S2", "mean": -2.98, "tensor": [[-1.98, 0, -0.41], [0, -3.91, 0], [-0.39, 0, -3.04]]}]}, "structure": {"cell": {"a": 12.817, "b": 4.022, "c": 7.246, "beta": 116.95}, "sites": [["In", "2a", 0, 0, 0], ["In", "2a", 0.2284, 0, 0.6379], ["Sb", "2a", 0.2304, 0, 0.0294], ["Sb", "2a", 0.8893, 0, 0.2636], ["S", "2a", 0.4455, 0, 0.7499], ["S", "2a", 0.6428, 0, 0.4222]], "relaxed_in": "r²SCAN+rVV10", "starting_structure": "a calculated one from the Alexandria database"}, "ground_state": {"method": "r²SCAN+rVV10", "program": "dft", "energy_above_hull_meV_per_atom": 70, "magnetic_order": "none"}, "notes_on_the_results": {"notes": ["The field's first k-mesh was too coarse, so HSE06's response is from a finer one.", "Light that passes straight through the layers has indices of 3.204 and 3.325, which differ by 0.121.", "Where the gap without exact exchange is narrow or closed, as it is here, HSE06's electronic permittivity can be far off.", "The remaining notes are on the crystal's structure and ground state.", "The crystal lies 70 meV per atom above another structure of this formula, one from our own calculations in space group Pnma."]}, "run_times": {"this_property": ["HSE06 single point (6 atoms, 48 k-points): 15 s on 16 vCPUs (AMD EPYC).", "HSE06 DFPT permittivity and Born charges with their ground state (6 atoms, 48 k-points): 11 min on 16 vCPUs (AMD EPYC).", "r²SCAN DFPT permittivity and Born charges with their ground state (6 atoms, 48 k-points): 1.8 min on 4 vCPUs (AMD EPYC).", "r²SCAN DFPT permittivity and Born charges with their ground state (6 atoms, 160 k-points, further k-points of its own for the field's response): 52 s on 16 vCPUs (AMD EPYC).", "HSE06 DFPT permittivity and Born charges with their ground state (6 atoms, 225 k-points, further k-points of its own for the field's response): 2.1 min on 32 vCPUs (AMD EPYC).", "Together these used 4.5 vCPU-hours."]}}